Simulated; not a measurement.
{"what": "The least recoil energy that knocks Cl off a surface, as in sputtering and in the ion step of plasma atomic layer etching", "surface": "α-cristobalite SiO₂(101) with 4.9 single silanols per nm², then modified (added HCl: 1 in the cell, or 0.6 per nm²)", "kick": "It's given to the Cl atom, along the outward normal.", "series": "Other records change the material, its ending, the modifier, its coverage, the kicked atoms or the angle.", "method": "Born–Oppenheimer molecular dynamics in plane-wave PAW DFT, with r²SCAN in VASP, a cutoff of 400 eV and no dipole correction. It has Γ alone, Gaussian smearing of 0.08 eV, whose free energy it follows, and the PAW files Cl, H, O and Si.", "search": "The kicked atoms are given one common velocity, and the rest start still, at 0 K. Velocity Verlet moves them on VASP's forces, with no thermostat and a time step that keeps each move under about 0.1 Å. As bonds stretch, the electrons are solved again from spin-polarised starts, and a lower state is taken. A trial near the threshold then goes back to about where that state became the lower. The energy that it still gains is added to the outward motion of the kicked atoms and their ligands. A trial ends once the leading atom has turned back, or has come clear, with whatever it carries, by 2.5 Å more than the covalent radii's sum and at least 4 Å, or by 0.8 Å less once it's over the whole slab and pulled by under 0.2 eV/Å. One that does neither in 1.6 ps or 700 steps, or that nears the slab's next image, counts as not leaving. One that is clear counts as leaving if it has energy to spare. That is its kinetic energy along the normal, less the binding that remains and the numerical drift of the total energy, of which a hot molecule, or one with atoms that weren't kicked, is charged only its rise's share. The binding comes from the slab and the fragment calculated apart, each neutral and as it stands. Kicks are tried until one that takes it off and one that doesn't lie within 6%. That assumes that a stronger kick never does less, which can fail where the atom runs into others or can take them with it. Where that seemed likely, a weaker kick was tried too.", "limits": "This is one site and one direction, and counts only the first flight. What leaves is taken to be neutral, and the electrons stay in their lowest state that was found. Their total spin is free to change, which a real flight may be too quick for, and would then cost more. There are no vibrations, which would spread the threshold, and no spin–orbit coupling, which would lower it for a heavy open-shell atom. It isn't the ion energy at which sputtering begins, since an ion passes on only part of its energy, and that has to be turned outwards.", "check_against_measurements": "Three thresholds in r²SCAN were checked against electron-beam damage. A threshold's largest part is the energy to free an atom, which was checked by 24 elements' cohesive energies, without zero-point or spin–orbit terms. In r²SCAN those are a mean of 0.36 eV (6%) off, and the differences between elements 0.51 eV (25%), of which 94% have the right sign. The three thresholds meet the marks that were set beforehand, and those differences miss theirs, of 20%. Neither check has a surface of this sort, so it's unchecked.", "slab": "ClH₁₇O₆₄Si₃₂, over 163 Å². The slab was cut from the bulk crystal, with two sheets of tetrahedra. Its lowest layers are held at the bulk's places, and their cut bonds are capped with H. Its top was annealed with the learned potential PET-MAD-S 1.6, and r²SCAN+rVV10 then chose among several forms. The modified layer is the lowest, in r²SCAN+rVV10 in our DFT code, of those that learned potentials proposed after 3,279 trial structures. A plasma leaves a layer that is less ordered, and often thicker. Its lattice is r²SCAN+rVV10's, from our DFT code. Its free atoms were relaxed in r²SCAN in VASP, to a largest force of 0.04 eV/Å.", "threshold_in_r²SCAN": {"eV": 6.6, "between_eV": [6.51, 6.793], "found": "where the spare energy vanishes, by interpolation", "the_Cl_leaves_just_above_it_as": "Cl", "ratio_to_the_frozen_removal_energy": 1.31}, "the_kicked_atoms": {"about": "In r²SCAN, before the kick. Bonds are judged by distance, up to 1.25 times the covalent radii's sum, but none is counted between a compound's cations, and only one for an H on a non-metal. Bader's charges scatter by about 0.1 e between like atoms.", "kicked_mass_Da": 35.5, "depth_of_the_Cl_under_the_highest_atom_Å": 1.59, "bonds_to_the_rest_Å": {"Cl–Si": [2.03]}, "Bader_charges_e": {"the_kicked_Cl": -0.75, "mean_of_the_atoms_that_hold_it": {"Si": 3.17}}, "the_slab's_gap_on_these_k_points_eV": 6.67}, "frozen_removal_energy": {"about": "The energy to take the kicked atoms far away with every atom frozen, theirs and the slab's, as single points on the r²SCAN structure. The slab and the free atoms are each neutral, and each the lowest that a few starting spins led to. The other methods start from r²SCAN's electronic states, and only rVV10 has long-range dispersion. Nothing relaxes, so it's more than a desorption energy.", "eV": {"r²SCAN": 5.06, "r²SCAN+rVV10": 5.18, "PBEsol": 5.28, "RPBE": 4.67, "HSE06": 5.01}, "the_methods": "agree that it costs energy", "spread_eV": 0.62, "spread_%_of_r²SCAN's": 12.2, "moments_in_r²SCAN_μB": {"free Cl": 1, "the slab that is left": 1.0}}, "trials_in_r²SCAN": [{"kick_eV": 6.51, "outcome": "Cl comes clear, but would fall back", "after_fs": 164, "steps_calculated": 110, "highest_rise_Å": 4.33, "kinetic_energy_along_the_normal_eV": 0.43, "binding_that_remains_eV": 0.54, "spare_eV": -0.18, "gained_by_changes_of_spin_state_eV": 0.03, "drift_of_the_total_energy_%_of_the_kick": 1.0}, {"kick_eV": 6.793, "outcome": "Cl leaves", "after_fs": 115, "steps_calculated": 77, "highest_rise_Å": 3.8, "kinetic_energy_along_the_normal_eV": 0.83, "binding_that_remains_eV": 0.4, "spare_eV": 0.35, "gained_by_changes_of_spin_state_eV": 0.02, "drift_of_the_total_energy_%_of_the_kick": 1.1}, {"kick_eV": 6.948, "outcome": "Cl leaves", "after_fs": 109, "steps_calculated": 73, "highest_rise_Å": 3.8, "kinetic_energy_along_the_normal_eV": 1.01, "binding_that_remains_eV": 0.46, "spare_eV": 0.48, "gained_by_changes_of_spin_state_eV": 0.02, "drift_of_the_total_energy_%_of_the_kick": 1.0}, {"kick_eV": 7.384, "outcome": "Cl leaves", "after_fs": 97, "steps_calculated": 65, "highest_rise_Å": 3.8, "kinetic_energy_along_the_normal_eV": 1.51, "binding_that_remains_eV": 0.61, "spare_eV": 0.83, "gained_by_changes_of_spin_state_eV": 0.02, "drift_of_the_total_energy_%_of_the_kick": 0.9}], "the_slowest_flight_that_left": {"about": "In r²SCAN, after the kick of 6.793 eV. The rise, the kinetic energy and the pull are along the normal, for the centre of mass of the kicked atoms with any ligands that hung on them, less any that have broken away. Their moment is that within the PAW spheres, which hold only part of it.", "columns": ["fs", "rise_Å", "kinetic_energy_eV", "the_cell's_potential_energy_eV", "pull_back_eV_per_Å", "moment_μB"], "rows": [[8.79, 0.52, 5.61, 1.16, 3.29, 0.0], [19.29, 1.05, 3.92, 2.69, 2.87, 0.0], [31.29, 1.55, 2.66, 3.73, 2.12, 0.0], [44.79, 2.02, 1.92, 4.26, 1.22, 0.32], [61.29, 2.52, 1.43, 4.69, 0.79, 0.3], [80.79, 3.02, 1.1, 5.3, 0.52, 0.34], [101.79, 3.51, 0.9, 5.51, 0.3, 0.44]], "hardest_pull_eV_per_Å": 3.32, "at_a_rise_of_Å": 0.6, "as_Cl_comes_clear": {"angle_from_the_normal_deg": 11, "kinetic_energy_of_its_sideways_motion_eV": 0.03, "kinetic_energy_of_the_slab_eV": 0.48, "largest_move_of_an_atom_of_the_slab_Å": 1.91}}, "least_energy_of_a_particle_that_could_give_the_kick": {"about": "By the kinematics of one elastic head-on collision, from the r²SCAN threshold. They hold only for one direct hit from behind the atom, as by an electron that has crossed a thin foil, and aren't thresholds for a plasma's ions.", "an_ion_eV": {"He": 18.1, "Ne": 7.14, "Ar": 6.63, "Kr": 7.9, "Xe": 9.86}, "an_electron_keV": 97.4}, "tests_of_the_method": {"The frozen removal energy in r²SCAN on a shifted 2×2 mesh": {"eV": 5.06, "difference_eV": 0.0, "difference_%": 0.0}}, "structure": {"about": "In Å, with atoms counted from 0.", "cell": [[12.857, 0.0, 0.0], [-2.052, 12.692, 0.0], [0.0, 0.0, 23.9]], "symbols": ["O", "O", "O", "O", "Si", "Si", "Si", "Si", "O", "O", "O", "O", "Si", "Si", "Si", "Si", "O", "O", "O", "O", "O", "O", "O", "O", "Si", "Si", "Si", "Si", "O", "O", "O", "O", "H", "H", "H", "H", "H", "H", "H", "H", "Si", "Si", "Si", "Si", "O", "O", "O", "O", "O", "O", "O", "O", "O", "O", "O", "O", "O", "O", "O", "O", "Si", "Si", "Si", "Si", "O", "O", "O", "O", "Si", "Si", "Si", "Si", "O", "O", "O", "O", "O", "O", "O", "O", "Si", "Si", "Si", "Si", "O", "O", "O", "O", "Si", "Si", "Si", "Si", "O", "O", "O", "O", "O", "O", "O", "O", "O", "O", "O", "O", "H", "H", "H", "H", "H", "Cl", "H", "H", "H", "H"], "positions": [[7.535, 10.621, 3.332], [5.86, 1.102, 3.332], [11.262, 7.448, 3.332], [2.133, 4.275, 3.332], [8.264, 12.061, 3.355], [6.589, 2.542, 3.355], [-0.866, 8.888, 3.355], [2.862, 5.715, 3.355], [9.266, 0.518, 3.774], [5.539, 3.691, 3.774], [10.942, 10.037, 3.774], [1.812, 6.864, 3.774], [3.929, 9.813, 3.843], [2.254, 0.294, 3.843], [7.656, 6.64, 3.843], [11.383, 3.467, 3.843], [5.402, 9.162, 3.898], [1.675, 12.335, 3.898], [9.129, 5.989, 3.898], [0.0, 2.816, 3.898], [4.058, 11.358, 4.29], [2.383, 1.84, 4.29], [7.785, 8.186, 4.29], [11.512, 5.013, 4.29], [6.907, 9.536, 4.345], [5.232, 0.017, 4.345], [10.634, 6.363, 4.345], [1.505, 3.19, 4.345], [9.48, 12.096, 4.414], [7.806, 2.577, 4.414], [0.351, 8.923, 4.414], [4.078, 5.75, 4.414], [8.755, 12.333, 2.0], [7.08, 2.814, 2.0], [-0.375, 9.16, 2.0], [3.353, 5.987, 2.0], [3.405, 9.703, 2.474], [1.73, 0.184, 2.474], [7.132, 6.53, 2.474], [10.859, 3.357, 2.474], [9.105, 1.718, 4.857], [5.372, 4.892, 4.852], [10.781, 11.239, 4.86], [1.655, 8.065, 4.858], [2.952, 9.024, 4.861], [-0.775, 12.195, 4.86], [6.682, 5.839, 4.866], [10.405, 2.677, 4.863], [6.936, 10.162, 5.83], [5.264, 0.652, 5.825], [10.609, 6.958, 5.847], [1.5, 3.828, 5.83], [8.929, 1.148, 6.361], [5.129, 4.326, 6.345], [10.62, 10.685, 6.37], [1.509, 7.5, 6.368], [5.556, 8.474, 7.283], [1.773, 11.679, 7.254], [9.221, 5.37, 7.433], [0.071, 2.176, 7.276], [6.304, 9.911, 7.29], [4.612, 0.401, 7.273], [10.016, 6.783, 7.337], [0.872, 3.583, 7.293], [5.262, 11.099, 7.632], [3.593, 1.6, 7.62], [9.025, 7.999, 7.695], [-0.132, 4.781, 7.697], [9.402, 1.325, 7.902], [5.652, 4.484, 7.868], [11.102, 10.895, 7.908], [2.005, 7.712, 7.901], [10.878, 0.732, 8.149], [7.122, 3.823, 7.981], [-0.286, 10.28, 8.158], [3.474, 7.108, 8.163], [2.099, 9.277, 8.28], [-1.636, 12.461, 8.284], [5.819, 6.033, 8.284], [9.504, 2.892, 8.298], [5.03, 7.437, 8.42], [1.261, 10.648, 8.4], [8.62, 4.229, 8.4], [12.417, 1.13, 8.41], [7.461, 9.965, 8.414], [5.775, 0.408, 8.396], [11.239, 6.82, 8.391], [2.055, 3.585, 8.394], [5.034, 12.23, 8.769], [3.359, 2.713, 8.774], [8.786, 9.135, 8.84], [-0.316, 5.955, 8.796], [8.36, 0.53, 8.848], [4.636, 3.703, 8.856], [10.06, 10.134, 8.875], [0.96, 6.936, 8.858], [5.275, 8.095, 9.889], [1.486, 11.328, 9.868], [10.477, 7.267, 11.574], [-0.255, 1.811, 9.879], [4.674, 11.533, 10.195], [3.006, 1.989, 10.187], [8.458, 8.497, 10.281], [-0.578, 5.349, 10.288], [-0.644, 4.391, 10.397], [6.176, 8.046, 10.249], [9.17, 8.01, 10.768], [0.647, 1.822, 10.237], [2.395, 11.298, 10.208], [8.659, 4.885, 10.322], [11.144, 7.874, 11.914], [1.281, 13.784, 10.341], [5.1, 10.697, 10.423], [10.969, 6.527, 11.175]], "held_atoms": [0, 1, 2, 3, 4, 5, 6, 7, 8, 9, 10, 11, 12, 13, 14, 15, 16, 17, 18, 19, 20, 21, 22, 23, 24, 25, 26, 27, 28, 29, 30, 31, 32, 33, 34, 35, 36, 37, 38, 39], "kicked_atoms": [109], "direction_of_the_kick": [0, 0, 1], "moves_of_over_0.2_Å_by_the_end_of_the_trial_at_6.793_eV": {"O 50": [-0.1, -0.3, 0.11], "O 52": [-0.03, 0.2, 0.1], "O 53": [0.24, -0.02, 0.06], "O 58": [0.05, 0.1, 0.68], "O 73": [-0.02, 0.06, 0.45], "O 79": [-0.04, -0.01, 0.31], "Si 82": [0.0, 0.0, 0.47], "O 86": [0.15, 0.16, 0.01], "O 98": [-0.27, 0.09, 0.29], "Cl 109": [0.06, -0.49, 3.8], "H 110": [-0.83, -1.43, 0.27], "H 113": [-0.26, 1.38, 1.3]}}, "run_times": ["r²SCAN relaxation in VASP (114 atoms): 710 s on 32 vCPUs (AMD EPYC).", "single point in VASP (r²SCAN), 8 runs (113 to 114 atoms): 96 to 646 s each on 32 vCPUs (AMD EPYC, Intel Xeon).", "single points of a free atom or molecule in VASP, in several spin states (r²SCAN) (1 atoms): 31 s on 16 vCPUs (AMD EPYC).", "a leg of a r²SCAN trajectory in VASP, 6 runs (114 atoms): 1,730 to 4,644 s each on 32 vCPUs (AMD EPYC).", "single points in VASP (r²SCAN, r²SCAN+rVV10, PBEsol, RPBE), 2 runs (113 to 114 atoms): 144 to 250 s each on 32 vCPUs (Intel Xeon).", "single points of a free atom or molecule in VASP, in several spin states (r²SCAN, r²SCAN+rVV10, PBEsol, RPBE) (1 atoms): 41 s on 16 vCPUs (AMD EPYC).", "r²SCAN single point in VASP, with Bader's charges by critic2 (114 atoms): 139 s on 32 vCPUs (AMD EPYC).", "single points in VASP (r²SCAN, HSE06), 2 runs (113 to 114 atoms): 584 to 640 s each on 32 vCPUs (AMD EPYC).", "single points of a free atom or molecule in VASP, in several spin states (r²SCAN, HSE06) (1 atoms): 42 s on 16 vCPUs (Intel Xeon)."]}